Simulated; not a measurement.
{"material": "amorphous SiO₂/largely crystalline HfO₂ with an oxide layer of 50% Ba and 50% Sc", "family": "dipole layers between amorphous silica and largely crystalline hafnia", "design": {"dopant": "Sc", "codopant": "Ba", "share": 50}, "added_cations_1e14_per_cm2": {"Ba": 3.63, "Sc": 3.63}, "method": "Learned potentials made this structure. NEP89 quenched the two films, and PET-MAD relaxed them, and then, with every mass set to 25 u, melted the middle of the stack at 5000 K, held it at 3200 K for 4.5 ps, cooled it to 1400 K in 9 ps and then to 100 K, and relaxed it. r²SCAN at 500 eV (PAW, Γ point, dipole correction) then relaxed it for up to 12 steps, towards 0.12 eV/Å. Atoms tagged 0 stayed where the potentials put them, and those tagged 2 moved as one body. The undoped stacks' and crystalline oxides' values were calculated beforehand in the DFT code, with the same PAW files. A threshold shift is the vacuum step of a blank, which is the same stack with a layer of HfO₂, less this stack's.", "check_against_measurements": "This method missed its check: for six elements, differences between mean shifts were 0.32 V off, where 0.25 was allowed and predicting no change gives 0.44. That supports a large change's direction, and not its size. The other quantities are unchecked. No measured shift was compared for Ba. Measured with Sc alone, in other stacks: −0.05 V for a whole film of its oxide, with fixed charge taken out (Adachi et al., ECS Transactions 11(4), 157, 2007).", "limits": "There is no silicon channel, gate metal or fixed charge, and the layer was put at the interface by hand. The potentials have no explicit long-range electrostatics. PET-MAD's energies favour large dipoles more than r²SCAN's do, so it probably exaggerates differences between layers. The slab's free faces can set its gap. The melt's height is fixed by an assumed volume for each oxide, which the added thickness mostly repeats.", "note": "This is one small glass. Its step scatters from glass to glass by 0.6 to 1.2 V, depending on the layer, so only the mean of many is a prediction. A state's shares are as the DFT code divides it among the atoms, and another division would give other shares.", "zero_of_the_shifts": "The blank only adds HfO₂ to HfO₂, which should shift nothing, yet its vacuum step lies 0.26 ± 0.05 V from that of the stack with no layer, for an unknown cause. So the zero of these shifts is unsure by about that much, and those from the blank were mostly more negative than the measured ones.", "threshold_shift_of_all_cells_V": {"mean": -0.88, "standard_error": 0.081, "cells": 128, "mean_from_the_stack_with_no_layer": -0.615}, "r2SCAN": {"vacuum_step_hafnia_less_silica_eV": -0.866, "slab_gap_eV": 3.934, "highest_filled_state_shares": {"O": 0.9, "Si": 0.0, "Hf": 0.0, "Sc": 0.03, "Ba": 0.07}, "lowest_empty_state_shares": {"O": 0.53, "Si": 0.02, "Hf": 0.3, "Sc": 0.07, "Ba": 0.09}, "threshold_shift_V": -0.189, "largest_force_left_eV_per_angstrom": 0.079, "dopants": {"Ba": {"effective_coordination_number": 5.07, "oxygen_bond_angstrom": 2.71, "share_of_its_oxygens_on_Si": 0.28, "share_of_its_oxygens_on_Hf": 0.61}, "Sc": {"effective_coordination_number": 4.93, "oxygen_bond_angstrom": 2.075, "share_of_its_oxygens_on_Si": 0.19, "share_of_its_oxygens_on_Hf": 0.71}}, "Si_O_Si_bridges": 47, "oxygens_on_one_Si": 3, "O_O_bonds": 0}, "structure_from_the_learned_potentials": {"cell_angstrom": [10.5, 10.5, 29.0], "elements": "O Si O O O Si Si Si Si O O Si O O Si O O Si O O O Si O O O O O Si Si Si O O O O O Si O Si O Si O O O Si Si O O O Si Si O O Si O Si O O O O O O Si O O Si O O O O O O Si Hf O O Hf O Hf O Hf O O Hf O Hf O O O O O Hf Hf Hf O O Hf O O O Hf O Hf O Hf O O O O Hf Hf Hf Hf O Hf O O O Hf O O O O O Hf O Hf O O O O Hf O O O O Hf O O O O O Hf O O Sc O Ba O O Ba O O O O O O Sc Ba O Sc Sc Ba", "tags": "000101101000011110101101111000110100010111000001100111101000011001010111222211211122221111112221221122221111221112222112212122111112211121222211111111111111111111", "positions_angstrom": [[9.705, 2.914, 5.145], [5.353, 4.503, 6.556], [2.316, 9.972, 5.67], [8.548, 3.939, 11.917], [0.91, 6.389, 7.485], [9.438, 7.344, 11.906], [4.644, 9.378, 11.23], [0.956, 6.766, 5.886], [2.593, 7.266, 11.287], [6.154, 0.969, 7.751], [7.594, 1.298, 5.583], [10.492, 2.656, 8.295], [0.578, 3.699, 7.2], [7.467, 8.692, 10.112], [4.858, 2.674, 10.886], [1.702, 7.268, 9.931], [1.981, 10.026, 10.156], [9.18, 1.547, 5.922], [5.212, 9.972, 9.871], [6.654, 5.392, 6.176], [0.866, 3.839, 11.66], [1.985, 9.876, 11.785], [1.204, 1.643, 8.673], [3.555, 10.257, 12.107], [7.902, 7.725, 12.513], [5.678, 1.876, 12.005], [10.088, 6.463, 13.038], [7.882, 5.614, 7.182], [3.874, 9.891, 6.206], [2.011, 6.292, 8.671], [9.972, 8.856, 11.648], [6.481, 6.286, 9.842], [5.508, 2.968, 6.039], [5.954, 3.838, 10.507], [10.183, 0.298, 5.572], [0.75, 9.684, 6.135], [4.953, 0.424, 5.504], [7.796, 7.208, 9.505], [9.308, 1.839, 7.52], [2.258, 4.407, 11.037], [9.992, 0.141, 9.922], [3.442, 3.352, 11.327], [0.666, 5.363, 5.063], [6.073, 1.426, 6.186], [3.725, 6.947, 6.369], [9.153, 5.271, 6.337], [5.13, 4.514, 8.177], [2.151, 4.835, 9.446], [9.869, 3.318, 11.237], [10.303, 4.247, 5.878], [4.221, 5.457, 5.911], [9.888, 3.34, 9.615], [0.879, 0.098, 9.096], [8.172, 10.454, 12.05], [6.305, 4.776, 9.271], [3.804, 10.355, 7.77], [9.601, 1.775, 11.777], [2.442, 7.147, 5.433], [4.506, 8.368, 6.131], [0.769, 9.697, 7.768], [0.193, 8.203, 5.669], [7.398, 9.039, 11.708], [5.891, 9.283, 12.263], [7.91, 7.113, 7.832], [4.909, 0.551, 8.72], [1.938, 8.323, 12.325], [7.689, 4.542, 8.403], [4.449, 1.861, 9.535], [3.37, 6.848, 7.965], [4.068, 7.884, 10.988], [9.095, 6.716, 10.386], [9.836, 0.064, 11.559], [0.892, 6.541, 23.498], [0.884, 2.539, 21.93], [0.892, 5.064, 22.114], [4.39, 1.287, 23.511], [2.708, 4.893, 16.335], [4.796, 2.277, 16.67], [2.642, 5.39, 23.931], [0.926, 2.282, 19.799], [4.289, 3.509, 18.276], [5.756, 6.952, 15.039], [6.139, 3.95, 22.404], [6.142, 0.139, 23.937], [0.888, 1.284, 23.51], [7.888, 10.318, 22.116], [4.347, 8.909, 18.241], [2.634, 3.65, 20.231], [2.627, 6.422, 19.818], [4.219, 0.939, 18.232], [4.451, 7.492, 19.742], [4.366, 2.269, 19.879], [7.89, 6.54, 23.501], [4.387, 7.788, 21.923], [0.89, 10.319, 22.109], [9.581, 4.865, 18.405], [2.639, 2.581, 23.885], [7.885, 2.54, 21.925], [9.203, 1.028, 16.913], [9.753, 10.21, 18.383], [6.142, 7.83, 23.878], [7.889, 1.289, 23.509], [4.391, 10.315, 22.122], [2.64, 3.949, 22.409], [9.658, 3.677, 20.215], [9.686, 8.938, 20.208], [9.541, 1.138, 19.786], [9.608, 6.402, 19.954], [6.14, 9.202, 22.406], [9.639, 9.205, 22.395], [7.953, 2.542, 16.335], [2.574, 4.921, 18.383], [1.1, 0.896, 18.195], [4.391, 6.535, 23.506], [2.634, 7.833, 23.876], [9.632, 2.585, 23.887], [7.886, 7.79, 21.916], [0.818, 7.487, 19.737], [4.478, 6.1, 18.08], [9.641, 5.395, 23.928], [4.389, 5.064, 22.115], [7.845, 3.414, 18.317], [9.64, 7.836, 23.866], [2.649, 10.143, 18.726], [4.387, 2.536, 21.925], [2.639, 9.201, 22.401], [6.247, 1.142, 19.784], [0.942, 3.562, 18.259], [0.762, 6.095, 18.068], [6.112, 8.915, 20.221], [7.893, 7.577, 19.707], [9.641, 0.141, 23.926], [6.14, 5.389, 23.929], [7.913, 6.076, 18.139], [2.624, 8.901, 20.28], [7.862, 2.312, 19.942], [2.635, 0.138, 23.929], [6.172, 6.414, 19.963], [7.89, 5.068, 22.113], [0.892, 7.79, 21.912], [6.137, 2.581, 23.88], [9.638, 3.952, 22.41], [6.106, 3.656, 20.276], [0.903, 8.894, 18.208], [4.239, 6.34, 16.033], [7.874, 2.468, 14.36], [4.649, 9.478, 14.784], [2.657, 5.768, 11.873], [2.644, 1.098, 20.186], [1.048, 2.382, 15.845], [3.048, 7.786, 15.543], [9.376, 4.127, 16.385], [7.933, 9.157, 18.28], [3.482, 1.538, 15.494], [6.377, 1.036, 16.746], [6.158, 3.77, 16.282], [6.209, 4.926, 18.536], [7.585, 5.481, 14.233], [0.813, 0.25, 12.434], [7.625, 2.143, 12.491], [6.049, 10.124, 18.485], [0.904, 6.715, 15.343]]}, "structure_after_r2SCAN": {"cell_angstrom": [10.5, 10.5, 29.0], "elements": "O Si O O O Si Si Si Si O O Si O O Si O O Si O O O Si O O O O O Si Si Si O O O O O Si O Si O Si O O O Si Si O O O Si Si O O Si O Si O O O O O O Si O O Si O O O O O O Si Hf O O Hf O Hf O Hf O O Hf O Hf O O O O O Hf Hf Hf O O Hf O O O Hf O Hf O Hf O O O O Hf Hf Hf Hf O Hf O O O Hf O O O O O Hf O Hf O O O O Hf O O O O Hf O O O O O Hf O O Sc O Ba O O Ba O O O O O O Sc Ba O Sc Sc Ba", "tags": "000101101000011110101101111000110100010111000001100111101000011001010111222211211122221111112221221122221111221112222112212122111112211121222211111111111111111111", "positions_angstrom": [[9.705, 2.914, 5.145], [5.353, 4.503, 6.556], [2.316, 9.972, 5.67], [8.563, 4.022, 11.797], [0.91, 6.389, 7.485], [9.466, 7.393, 11.824], [4.633, 9.395, 11.229], [0.956, 6.766, 5.886], [2.577, 7.293, 11.279], [6.154, 0.969, 7.751], [7.594, 1.298, 5.583], [10.492, 2.656, 8.295], [0.578, 3.699, 7.2], [7.442, 8.7, 10.065], [4.821, 2.641, 10.839], [1.687, 7.273, 9.921], [1.969, 10.043, 10.149], [9.18, 1.547, 5.922], [5.218, 9.992, 9.875], [6.654, 5.392, 6.176], [0.896, 3.841, 11.643], [1.978, 9.904, 11.778], [1.204, 1.643, 8.673], [3.547, 10.271, 12.094], [7.952, 7.784, 12.466], [5.599, 1.767, 11.916], [10.148, 6.474, 12.894], [7.882, 5.614, 7.182], [3.874, 9.891, 6.206], [2.011, 6.292, 8.671], [9.993, 8.909, 11.586], [6.487, 6.259, 9.858], [5.508, 2.968, 6.039], [6.015, 3.735, 10.473], [10.183, 0.298, 5.572], [0.75, 9.684, 6.135], [4.953, 0.424, 5.504], [7.78, 7.212, 9.488], [9.308, 1.839, 7.52], [2.276, 4.437, 11.026], [9.971, 0.178, 9.878], [3.473, 3.402, 11.32], [0.666, 5.363, 5.063], [6.073, 1.426, 6.186], [3.725, 6.947, 6.369], [9.153, 5.271, 6.337], [5.13, 4.514, 8.177], [2.165, 4.84, 9.434], [9.893, 3.372, 11.196], [10.303, 4.247, 5.878], [4.221, 5.457, 5.911], [9.919, 3.4, 9.58], [0.872, 0.104, 9.087], [8.163, 10.502, 11.959], [6.314, 4.753, 9.273], [3.804, 10.355, 7.77], [9.604, 1.829, 11.711], [2.442, 7.147, 5.433], [4.506, 8.368, 6.131], [0.769, 9.697, 7.768], [0.193, 8.203, 5.669], [7.402, 9.072, 11.654], [5.902, 9.276, 12.225], [7.91, 7.113, 7.832], [4.909, 0.551, 8.72], [1.915, 8.35, 12.309], [7.689, 4.542, 8.403], [4.382, 1.871, 9.476], [3.37, 6.848, 7.965], [4.051, 7.905, 10.975], [9.107, 6.754, 10.324], [9.831, 0.112, 11.516], [0.81, 6.502, 23.075], [0.802, 2.5, 21.507], [0.81, 5.025, 21.691], [4.308, 1.248, 23.087], [2.584, 4.844, 15.958], [4.732, 2.27, 16.271], [2.56, 5.351, 23.507], [0.839, 2.237, 19.384], [4.185, 3.474, 17.869], [5.77, 6.923, 14.815], [6.058, 3.911, 21.981], [6.06, 0.099, 23.513], [0.806, 1.244, 23.087], [7.806, 10.278, 21.693], [4.286, 8.88, 17.818], [2.55, 3.613, 19.817], [2.55, 6.397, 19.427], [4.148, 0.906, 17.807], [4.369, 7.459, 19.316], [4.284, 2.236, 19.463], [7.809, 6.5, 23.078], [4.305, 7.748, 21.499], [0.808, 10.28, 21.685], [9.508, 4.831, 18.028], [2.557, 2.541, 23.461], [7.803, 2.501, 21.501], [9.139, 0.977, 16.482], [9.687, 10.169, 17.956], [6.061, 7.791, 23.455], [7.808, 1.249, 23.085], [4.309, 10.276, 21.698], [2.558, 3.909, 21.985], [9.575, 3.635, 19.813], [9.625, 8.915, 19.771], [9.442, 1.105, 19.35], [9.519, 6.374, 19.558], [6.058, 9.163, 21.983], [9.557, 9.165, 21.971], [7.895, 2.497, 16.006], [2.494, 4.89, 18.004], [1.015, 0.858, 17.787], [4.309, 6.496, 23.082], [2.552, 7.794, 23.452], [9.551, 2.545, 23.463], [7.804, 7.751, 21.492], [0.739, 7.463, 19.326], [4.38, 6.054, 17.685], [9.559, 5.356, 23.505], [4.308, 5.024, 21.692], [7.779, 3.391, 17.932], [9.559, 7.796, 23.442], [2.575, 10.122, 18.298], [4.305, 2.497, 21.502], [2.557, 9.162, 21.977], [6.162, 1.118, 19.384], [0.851, 3.529, 17.863], [0.685, 6.061, 17.706], [6.037, 8.888, 19.804], [7.812, 7.54, 19.28], [9.56, 0.101, 23.503], [6.058, 5.349, 23.506], [7.846, 6.057, 17.716], [2.532, 8.876, 19.842], [7.779, 2.271, 19.542], [2.554, 0.099, 23.506], [6.096, 6.391, 19.531], [7.808, 5.028, 21.69], [0.81, 7.75, 21.488], [6.055, 2.542, 23.456], [9.556, 3.913, 21.986], [6.018, 3.627, 19.851], [0.823, 8.839, 17.736], [4.192, 6.21, 15.626], [7.755, 2.527, 14.056], [4.817, 9.391, 14.728], [2.659, 5.795, 11.864], [2.568, 1.059, 19.763], [1.028, 2.495, 15.404], [3.085, 7.73, 15.223], [9.297, 4.108, 16.016], [7.855, 9.129, 17.847], [3.426, 1.579, 15.089], [6.322, 1.028, 16.368], [6.075, 3.807, 15.962], [6.128, 4.886, 18.11], [7.664, 5.486, 14.13], [0.8, 0.29, 12.411], [7.553, 2.223, 12.217], [5.976, 10.094, 18.105], [0.85, 6.922, 15.174]]}, "run_times": ["melt and quench of 2 cells with the learned potential PET-MAD, 64 runs (162 atoms): 1,989 to 7,762 s each on 4 vCPUs (AMD EPYC, Intel Xeon).", "r²SCAN relaxation, 128 runs (162 atoms): 109 to 644 s each on 16 vCPUs (AMD EPYC, Intel Xeon).", "HSE06 single point, 4 runs (162 atoms): 524 to 730 s each on 16 vCPUs (AMD EPYC)."]}